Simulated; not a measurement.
{"formula": "GeSb2Te4", "space_group": "R-3m", "property": "point defect", "of": {"defect": "Sb vacancy"}, "method": {"name": "HSE06 supercell at one k-point, with the atoms relaxed from where r²SCAN+rVV10 left them after a search in PBEsol, and corrected for its size, with r²SCAN+rVV10's changes of energy in a larger supercell of 112 atoms", "program": "VASP 6.6.1, with our DFT code for the band gap and the permittivities, our DFT code for the step to the valence-band top and the gap's change on relaxing, and pydefect 0.10.1 for the correction", "known_error": "This sort of defect wasn't checked systematically, but donors' levels deeper than 0.1 eV were 0.3 eV from measured ones on average, and anion vacancies' 0.5 eV; those tests had no larger supercell and no relaxation in the hybrid. Any check of this hybrid's levels against measurement, here or in the notes, used r²SCAN's step from the supercell's highest filled level to the valence-band top. None was repeated with the hybrid's own step, which is used here. That step is calculated in our DFT code, and is taken to be the same in VASP. At its one k-point the perfect supercell has relaxed to a structure that differs by 0.05 Å (root mean square) from the crystal's own cell. The band edges are that cell's, and the supercell's may differ, so the levels' places in the gap are less sure."}, "notes": ["At a charge of −1 or above, the vacancy's holes can bond the anions around it in many ways. So further starting structures brought those anions together, or moved one towards the empty site. The most promising new structures, if any, were also relaxed in r²SCAN+rVV10, and count where it finds them clearly lower. A still lower one isn't ruled out.", "Only the nearest neighbours are listed, so longer bonds may be left out.", "A shallow level's depth isn't the hybrid's own, since the model takes its mass and permittivity from the study in r²SCAN.", "The remaining notes are on the crystal's structure and ground state.", "Without spin–orbit coupling, a narrow gap in r²SCAN+rVV10 of a compound of Sb, Te, Hg or Tl can be too wide as well as too narrow.", "With spin–orbit coupling a gap in r²SCAN+rVV10 is usually too narrow, so it needn't be nearer the real one than the gap without."], "values": {"host_band_gap_eV": 0.59, "stable_charges": [0, -1, -2, -3], "transition_levels": [{"charges": "0/-1", "above_valence_band_eV": 0.0, "below_conduction_band_eV": 0.59, "kind": "shallow acceptor"}, {"charges": "-1/-2", "above_valence_band_eV": 0.0, "below_conduction_band_eV": 0.59, "kind": "shallow acceptor"}, {"charges": "-2/-3", "above_valence_band_eV": 0.0, "below_conduction_band_eV": 0.59, "kind": "shallow acceptor"}]}, "structure": {"cell": {"a": 4.26, "c": 41.382}, "sites": [["Ge", "3a", 0, 0, 0], ["Sb", "6c", 0, 0, 0.4224], ["Te", "6c", 0, 0, 0.1302], ["Te", "6c", 0, 0, 0.2928]], "relaxed_in": "r²SCAN+rVV10", "starting_structure": "a calculated one from the Alexandria database"}, "ground_state": {"method": "r²SCAN+rVV10", "program": "our DFT code", "energy_above_hull_meV_per_atom": 8, "magnetic_order": "none"}, "notes_on_the_results": {"notes": ["Charges from +1 to −3 were calculated, in a supercell of 49 atoms whose images lie 11.3 Å apart. There, at one mean-value k-point, away from Γ, VASP relaxed 23 defect structures with PBEsol, and then, with r²SCAN+rVV10, the best at each charge that the defect held. A relaxation stops, often at its first step in the second functional, once it is predicted to gain under 4 meV more in the first or 8 meV in the second, and that gain is counted. One that runs out of steps may have up to 50 meV left. The size correction (after Kumagai and Oba) uses a static permittivity taken as 42 to over 200 by axis. In our DFT code's perturbation theory with r²SCAN a polar vibration is too near zero in frequency to fix the permittivity, and that vibration is taken as real and very soft. That functional gives this crystal a direct gap of only 0.37 eV, so the permittivity is a rough one, from a coarse k-mesh that avoids the points of high symmetry.", "VASP then relaxed the perfect cell and five of the defect's structures in HSE06, on the same lattice but without dispersion forces. The perfect cell's atoms moved by up to 0.06 Å, which gained 0.08 eV, and the defect's structures were given the same moves beforehand. The valence-band top is the perfect cell's highest level, moved by HSE06's own step from its k-point to the true top. The gap of 0.59 eV is HSE06's by our DFT code on r²SCAN's structure, plus the 0.07 eV by which relaxing widened it in the crystal's own cell. Spin–orbit coupling is left out, and may narrow that gap by up to a few tenths of an eV. The step from the perfect cell's highest filled level to the valence-band top is 0.42 eV, by two HSE06 runs in our DFT code: the relaxed perfect supercell at its one k-point, and the crystal's own cell on a k-mesh, with its atoms given that part of the supercell's moves which keeps the crystal's symmetry. Having only one k-point shifts that level, usually downwards through the exact exchange, and counting the step from it cancels that error.", "With r²SCAN+rVV10, VASP also relaxed the states that are stable or nearly so in a larger supercell, of 112 atoms whose images lie 16.9 Å apart, and corrected them likewise. That changed their energies by +0.28 eV at −3. HSE06 wasn't run in that cell, and its energies at those charges are given the same changes.", "As the Fermi level rises through the gap, the defect's charge goes from 0 to −1, then −2, then −3. (0/−1) is shallow: no deeper state of its hole was found, and a hydrogen-like model with a calculated band mass of 0.12 free-electron masses binds it by under 0.01 eV. (−1/−2) is shallow: no deeper state of its hole was found, and a hydrogen-like model with a calculated band mass of 0.12 free-electron masses binds it by under 0.01 eV. (−2/−3) is shallow: no deeper state of its hole was found, and a hydrogen-like model with a calculated band mass of 0.12 free-electron masses binds it by under 0.01 eV.", "Counting from the valence-band top, the study from r²SCAN+rVV10's energies, in HSE06's gap of 0.52 eV on r²SCAN's structure, has (0/−1) shallow, under 0.01 eV from the valence-band top by a hydrogen-like model; (−1/−2) shallow, under 0.01 eV from the valence-band top by a hydrogen-like model; (−2/−3) shallow, under 0.01 eV from the valence-band top by a hydrogen-like model.", "At a charge of −3, its 6 nearest Te (at first 2.97 to 3.16 Å away) move by under 0.05 Å on average.", "At a charge of +1 it can rearrange, but the best such structure that was found misses being stable by 0.26 eV where it comes nearest: one Te atom nearby moves 2.7 Å, into the empty site, and then has 4 Te at 2.83 to 3.32 Å.", "In HSE06 some of the charge is in a band at a charge of −2, so that state is left out.", "The defect's own relaxation in HSE06 gained 0.12 eV at +1, 0.10 eV at 0, 0.12 eV at −1 and 0.04 eV at −3.", "These further numbers aren't settled. A state at a charge of −2 isn't counted, since some of the charge is in a band. If it is counted, then by HSE06's own states, at +1, 0, −1, −2 and −3, (−2/−3) lies 0.14 eV inside the valence band. The energy of so spread a hole depends on the cell. At its one k-point, the perfect crystal's highest filled level lies 0.42 eV below the valence-band top, and the hole gains up to 0.09 eV by exchange with itself.", "Separate calculations, on this crystal or similar ones, suggest that, at a charge of 0, −1, −2 or −3, the vacancy may have a lower structure than this search found, in which an atom of another element has left its own site for the empty one. So the values that this is estimated to change most aren't given, and others may be off by some tenths of an eV. The other values and notes are for the structures that were found, which may persist behind a barrier that wasn't calculated."]}, "run_times": {"this_property": ["Our DFT code, r²SCAN single point, 2 runs (7 atoms): 3 s (49 k-points) and 5 s (196 k-points) on 4 vCPUs (AMD EPYC).", "Our DFT code, r²SCAN single point with band energies, 4 runs (7 atoms): from 4 s (100 k-points, bands at 4 k-points) to 9 s (121 k-points, bands at 89 k-points) on 4 vCPUs (AMD EPYC), summing to 25 s.", "Our DFT code, HSE06 single point with band energies (7 atoms, 100 k-points, bands at 9 k-points): 2.1 min on 16 vCPUs (AMD EPYC).", "Our DFT code, r²SCAN DFPT permittivity and Born charges with their ground state (7 atoms, 49 k-points): 3.5 min on 4 vCPUs (AMD EPYC).", "Our DFT code, r²SCAN DFPT Γ-point phonons with their ground state (7 atoms, 49 k-points): 3.6 min on 16 vCPUs (AMD EPYC).", "pydefect, finite-size charge corrections, 31 runs: 2 to 4 s each on 4 vCPUs, summing to 86 s.", "Our DFT code, HSE06 single point of the perfect supercell for the step to the valence-band top (49 atoms, 1 k-point): 99 s on 16 vCPUs (Intel Xeon).", "Our DFT code, HSE06 single point with band edges, on the relaxed atoms, for the step to the valence-band top (7 atoms, 98 k-points): 2.1 min on 16 vCPUs (Intel Xeon).", "Our DFT code, HSE06 single point with band edges for the step to the valence-band top (7 atoms, 98 k-points): 21 s on 16 vCPUs (Intel Xeon).", "Its runs, timed or not, include those on the perfect crystal, and the semilocal search for the defect's structures."]}}